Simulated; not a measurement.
{"formula": "YScW2C3", "space_group": "Cm", "property": "plasma frequency and Fermi velocity", "method": {"name": "r²SCAN", "program": "The DFT code and BoltzTraP2 26.3.1", "known_error": "In our tests on 28 metals, its plasma frequencies missed the measured ones by 13% in the median and were mostly too high, most of all in the magnets Fe and FeSn, at 1.7 and 2.6 times the measured."}, "notes": ["BoltzTraP2 interpolated the bands from 1589 irreducible k-points. The sums over the Fermi surface are at 300 K, without spin–orbit coupling. The plasma frequency is Drude's, unscreened. All electrons are taken to have one mean free path λ, which isn't calculated. Correlations that make electrons heavier are left out."], "values": {"plasma_frequency_eV": 3.09, "rms_fermi_velocity_1e5_m_per_s": 4.68, "resistivity_times_mean_free_path_1e-16_ohm_m2": 25.5, "lowest_plasma_frequency_eV": 2.4, "highest_plasma_frequency_eV": 3.5, "resistivity_times_mean_free_path_along_best_axis_1e-16_ohm_m2": 20.3, "resistivity_times_mean_free_path_along_worst_axis_1e-16_ohm_m2": 40.2}, "structure": {"cell": {"a": 11.491, "b": 3.259, "c": 5.593, "beta": 111.18}, "sites": [["Y", "2a", 0, 0, 0], ["Sc", "2a", 0.2239, 0, 0.6554], ["W", "2a", 0.4524, 0, 0.4902], ["W", "2a", 0.7613, 0, 0.1447], ["C", "2a", 0.357, 0, 0.0789], ["C", "2a", 0.6106, 0, 0.8065], ["C", "2a", 0.8522, 0, 0.5559]], "relaxed_in": "r²SCAN", "starting_structure": "a calculated one from the Open Quantum Materials Database"}, "ground_state": {"method": "r²SCAN", "program": "dft", "energy_above_hull_meV_per_atom": 25, "magnetic_order": "none"}, "notes_on_the_results": {"notes": ["The plasma frequency is 3.50 eV at 17° from [101], 3.26 along b and 2.40 at 23° from [10−1], with a root mean square of 3.09. On their own k-mesh, these sums have 0.23 states per eV and atom at the Fermi level.", "The resistivity times λ is 20.3 × 10⁻¹⁶ Ω m² at 14° from [101], 23.0 along b and 40.2 at 21° from c, with a harmonic mean of 25.5."]}, "run_times": {"this_property": ["r²SCAN single point with band energies, 5 runs (7 atoms, 480 k-points): from 11 s (bands at 218 k-points) to 24 s (bands at 1,589 k-points) on 16 vCPUs (AMD EPYC), summing to 79 s.", "BoltzTraP2, band interpolation and Boltzmann transport, 3 runs (7 atoms, 4 bands): from 4 s (218 irreducible k-points) to 12 s (1,589 irreducible k-points) on 4 vCPUs (AMD EPYC), summing to 21 s.", "Together these used 22 vCPU-minutes."]}}